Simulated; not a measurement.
{"formula": "NiB", "space_group": "Cmcm", "property": "relaxed structure and ground state", "method": {"name": "PBE+D3", "program": "dft", "in_general": "The crystal is relaxed with density functional theory in a plane-wave PAW code, using PBE+D3, with spin. That is PBE, a GGA functional, with the D3(BJ) correction for dispersion forces. DFT starts from a learned potential's guess (PET-MAD or PET-OMat) where that lies near the starting structure, and from the starting structure too where the guess goes far. A few collinear magnetic orders are tried wherever a moment survives, and the relaxation keeps the starting symmetry unless such an order lowers it. All this is at 0 K, for perfectly ordered crystals, without zero-point energy, spin–orbit coupling or a Hubbard U."}, "structure": {"cell": {"a": 2.909, "b": 7.311, "c": 2.956}, "sites": [["Ni", "4c", 0, 0.1472, 0.25], ["B", "4c", 0, 0.4326, 0.25]], "relaxed_in": "PBE+D3", "starting_structure": "a measured one from the Crystallography Open Database", "before_relaxation": {"space_group": "Cmcm", "cell": {"a": 2.925, "b": 7.396, "c": 2.966}, "sites": [["Ni", "4c", 0, 0.146, 0.25], ["B", "4c", 0, 0.44, 0.25]]}}, "values": {"volume_Å3_per_atom": 7.86, "density_g_per_cm3": 7.34, "formation_energy_eV_per_atom": -0.28, "band_gap_eV": 0.0, "magnetic_order": "none"}, "measured": ["Measured at an unlisted temperature: a = 2.925 Å, b = 7.396 Å and c = 2.966 Å (Wyckoff, Crystal Structures, volume 1, 1963; COD 9008947). The relaxed volume is 2.0% smaller. In the measured cell, the relaxed fractional coordinates put every atom within 0.06 Å of its measured place."], "notes_on_the_results": {"notes": ["Relaxed NiB: space group Cmcm, 4 atoms in the primitive cell, 7.86 Å³ per atom, 7.34 g/cm³", "Neighbours: Ni has 7 B (1 at 2.09, 2 at 2.14 and 4 at 2.15 Å) and 6 Ni (4 at 2.56 and 2 at 2.61 Å). B has 2 B at 1.78 Å (113° apart) and 7 Ni (1 at 2.09, 2 at 2.14 and 4 at 2.15 Å).", "Formation energy: −0.280 eV per atom, from ferromagnetic fcc Ni (space group Fm-3m) and α-rhombohedral B (space group R-3m).", "Magnetism: no moments. No lower state came from starting with parallel spins.", "Band gap (PBE+D3): none, so it is a metal. Its electrons could fill whole bands, but these overlap the next by at least 1.96 eV. The density of states at the Fermi level, averaged over about 0.1 eV, is 0.27 per eV per atom."]}, "run_times": {"this_calculation": ["PBE+D3 single point, 4 runs (4 atoms): from 7 s (960 k-points, light settings) to 11 s (960 k-points, spin-polarised, light settings) on 4 vCPUs (AMD EPYC), summing to 35 s.", "PBE+D3 relaxation (4 atoms, 1,200 k-points, 11 steps): 25 s on 4 vCPUs (AMD EPYC).", "PBE+D3 relaxation (4 atoms, 6,600 k-points, 9 steps): 12 s on 16 vCPUs (AMD EPYC).", "PBE+D3 single point with band energies (4 atoms, 1,440 k-points, bands at 1,002 k-points): 10 s on 4 vCPUs (AMD EPYC).", "s-dftd3, D3 dispersion energies at several volumes (4 atoms): 1 s on 4 vCPUs (AMD EPYC).", "Together these used 7.9 vCPU-minutes."]}}